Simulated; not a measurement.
{"formula": "WH", "space_group": "P6_3/mmc", "property": "Bader charges", "method": {"name": "r²SCAN, with Bader's analysis of the density", "program": "our DFT code", "known_error": "In our tests on over 100 crystals, our DFT code's and VASP's mean charges of an element differed by 0.01 e in the median, and by about 0.3 e at most, in perchlorates, where our DFT code's match a calculation with all the electrons."}, "notes": ["A Bader charge is not an oxidation state: in a salt it's usually smaller, and in an alloy it also counts how the atoms share the space.", "Our own script averages the atoms' charges, and gives any maximum of the density on a bond between two like atoms of a non-metal or metalloid to those atoms.", "Electrons between the atoms, as in an electride, count as an atom's unless the density has a maximum there.", "The values leave out spin–orbit coupling."], "structure": {"cell": {"a": 2.927, "c": 4.734}, "sites": [["W", "2c", "1/3", "2/3", 0.25], ["H", "2a", 0, 0, 0]], "relaxed_in": "r²SCAN", "starting_structure": "a calculated one from the Open Quantum Materials Database"}, "values": {"mean_charges_e": {"W": 0.46, "H": -0.46}, "mean_basin_volumes_Å3": {"W": 14.2, "H": 3.3}}, "ground_state": {"method": "r²SCAN", "program": "our DFT code", "energy_above_hull_meV_per_atom": 191, "magnetic_order": "none"}, "run_times": {"this_property": ["Our DFT code, r²SCAN single point with Bader charges (4 atoms, 7,406 k-points): 8 s on 4 vCPUs (AMD EPYC)."]}}